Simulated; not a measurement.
{"defect": "a dangling bond on N, backed by three Ga", "passivant": "Se in place of the N", "place": "1.1 Å into the Al₀.₂₅Ga₀.₇₅N from interface 2, the N face, (000-1), of Al₀.₂₅Ga₀.₇₅N under SiO₂", "stack": "SiO₂ on the polar faces of Al₀.₂₅Ga₀.₇₅N", "series": ["one dangling bond's passivants (at H176, a dangling bond on N, backed by three Ga) in a stack of SiO₂ on the polar faces of Al₀.₂₅Ga₀.₇₅N, by the passivant", "Se in place of the N on the dangling bonds in a stack of SiO₂ on the polar faces of Al₀.₂₅Ga₀.₇₅N"], "model": "The clean cell has 266 atoms and is 11.5 × 11.5 Å in the plane. It repeats 12 Å of Al₀.₂₅Ga₀.₇₅N and 13 Å of amorphous SiO₂, with no vacuum. In the plane the Al₀.₂₅Ga₀.₇₅N has r²SCAN's lattice constant of GaN (a = 3.184 Å). About a quarter of each plane's cations are Al, at random, but its band edges are an ordered alloy's. The film is one small, fully bonded network of about 2.3 g/cm³, which stands in for the glass. Interface 1 has nine Ga–O and three Al–O bonds to the film. Interface 2 has seven N–Si and four N–Ga bonds to the film, with four Ga atoms in the film beside it. Both faces' bonding was chosen by counting electrons, to fill every bond and to offset the crystal's polarisation. The cell has one threefold Al atom and three threefold O atoms. The cell began with the bonds of a model of SiO₂ on the polar faces of GaN. That is one of 48 networks that were annealed by switching bonds under a model of springs, with six H atoms on chosen sorts of site. The learned potential PET-MAD relaxed the lowest, and r²SCAN chose among eight for a low energy, a clean gap, a small field in the channel and a usual density. The cell was aged until 47 anneals and pushes with PET-MAD proposed nothing that r²SCAN put 0.01 eV lower. r²SCAN then relaxed its atoms and its period. A real interface has many local structures, and this is only one.", "method": "Plane-wave PAW DFT in our DFT code, with waves that fade out about a cutoff of 510 eV and end at 561, the one k-point (¼, ¼, ¼) and 0.01 eV of Gaussian smearing. The meta-GGA r²SCAN and the screened hybrid HSE06 each relaxed all the atoms, at a fixed lattice. The learned potential PET-MAD, which knows no charge, relaxed 12 starts of the bare defect and 17 with the passivant, and proposed their forms. Rough neutral single points, and then the relaxed states' orbitals, suggested which charges could be stable with the Fermi level between about -0.9 and 5.3 eV on HSE06's scale below. No charge past ±4 was tried, nor past ±2 in a cell that differs from the clean one only by an O atom or an added H. r²SCAN relaxed the likeliest forms, and any that were built by rule, with the charge +1, 0 or −1 when bare and +4, +3, +2, +1 or 0 with the passivant. HSE06 relaxed the lowest of them, and further starts. Each charge's lowest state was then solved again with a free spin and a search for lower electronic states. A charge counts only if it stays at the defect, and its periodic images are removed by this study's own solution of Komsa and Pasquarello's model for layered dielectrics. The single points are only of the charges that HSE06 holds. So small a cell can't show a shallow level. A layer's band edges are calculated apart, in the same functional on a k-mesh, and lined up by the potential at its inner atoms. They are the bulk material's, and lack a thin layer's confinement, though a monolayer's are those of the lone sheet. A crystal's have r²SCAN's shift from spin–orbit coupling, which nothing else has, and a glass's lie in the tails of its bands. No energy has vibrations or temperature.", "known_errors": "Against 10 measured activation energies of H₂'s reaction with dangling bonds and of the H's loss, with zero-point terms, HSE06 was 0.35 eV off on average (16% of their size). That missed our marks, but beat predicting no change between like cases. The others' mean misses were: HISS 0.36 eV (17%), r²SCAN 0.39 eV (18%). At the Si and Ge of a channel, its barriers counted from H₂ in the gas were on average 0.33 eV too low (21%), and its energies to free an H atom 0.48 eV too high (18%). Some of the measured barriers count from H₂ dissolved in the oxide, which could move that first error by 0.1 eV (6%) either way. Those are all in Si, SiGe, SiC or SiO₂, and no other material's, passivant's or step's energy was checked. r²SCAN's anharmonic X–H stretches were on average 2.6% from 12 measured ones, some of them on free surfaces. That failed our check, as it did no better between like cases than predicting no change. Against 10 measured levels of dangling bonds at Si and SiC under SiO₂, HSE06 was 0.58 eV off on average (28% of the gap). That failed our check, as it did no better between like cases than predicting no change. On Si its +1/0 levels were on average 0.31 eV too low (28%), and its 0/−1 levels 0.13 eV too high (12%). On SiC those of a C adatom over a second-layer C, which may not be the measured centre, were 2.01 eV too high (62%). On the hollow site, which was tried afterwards, its +1/0 level was 0.43 eV too low (13%), and its 0/−1 level 0.92 eV too high (28%). Against 46 measured levels of main-group defects in bulk crystals, placed in the middle of such stacks' channels, HSE06 gave a value for 43, and was 0.13 eV off on average (7% of the gap). That missed our marks, but beat predicting no change between like cases. Against 24 measured levels of transition metals placed likewise, HSE06 was 0.18 eV off on average (13% of the gap). That passed our check. Against 9 measured levels in insulators, which are less surely assigned, HSE06 gave a value for 7, and was 0.54 eV off on average (8% of the insulator's calculated gap), mostly too low. That missed our marks, but beat predicting no change between like cases. Against 36 measured valence offsets at insulators, HSE06 was 0.73 eV off on average (36% of their size), mostly too low. That missed our marks, but beat predicting no change between like cases. HSE06's isotropic hyperfine couplings were a median of 22% from 9 measured ones. That missed our marks, but beat predicting no change between like cases. This stack's HSE06 barrier for holes from Al₀.₂₅Ga₀.₇₅N into amorphous SiO₂, at its (0001) face, is 2.27 eV (70%) under one laboratory's measurement. A 4×4 k-mesh moved r²SCAN's formation energies of seven defects by up to 0.03 eV (about 1%) in a stack on Si that is 12 Å wide, and a Si vacancy's by 0.18 eV (about 5%) in one of 11 Å. The search for forms had one round unless the method says two, and it can miss a lower one, above all in a glass. After one round, a harder search put some charge over 0.1 eV lower in r²SCAN in 18 of 70 random defects, by 0.55 eV on average (19% of those formation energies) and up to 1.3. After two, a third round did so in 8 of 50 others, by 0.47 eV on average (23% of those formation energies) and up to 1.0. A state with fewer than two unpaired electrons had our DFT code's light search for lower electronic states, and its standard one lowered none of 180 such states. In 139 defects, VASP's r²SCAN levels on the same structures differed by 0.02 eV on average (0.8% of the first layer's HSE06 gap). In 73 cases drawn at random, a wider search from another seed found a passivated form over 0.1 eV lower in r²SCAN for 21, by up to 3.44 eV (74% of its binding energy). In 69 cases, VASP's r²SCAN binding energy on the same structures differed by 0.03 eV on average (0.5%).", "notes": ["Where a charge has rebonded, that goes into its binding and reaction energies too.", "Bare: In HSE06's charge +1 every held start rebonded, so that the defect left the site at which it was made, or spread into the glass. A level to a charge that stayed includes that rearrangement, which needn't be undone when the carrier returns.", "Bare: In charge +1 the atoms ended in different forms in HSE06 and r²SCAN, so part of their difference is one of structure.", "With the passivant: In HSE06's charge +2 and +1 every held start rebonded, so that the defect left the site at which it was made, or spread into the glass. A level to a charge that stayed includes that rearrangement, which needn't be undone when the carrier returns."], "conventions": "Edges, levels and orbitals count from each functional's own valence edge of Al₀.₂₅Ga₀.₇₅N, where that layer comes nearest to the bare defect. A built-in field makes that edge vary with depth, which moves any energy that changes the charge. A binding energy is what it takes to remove the passivant, and a reaction energy is negative where passivation gives energy off. A solid element has its r²SCAN structure, a dense k-mesh, and no spin unless it's Cr, Mn, Fe, Co or Ni. An energy at an edge or at mid-gap has the Fermi level there in Al₀.₂₅Ga₀.₇₅N, and each defect in its lowest held charge. Atoms keep their numbers in the clean stack, added ones follow those, and z runs across the layers. Each near atom is at its periodic image nearest the defect, so a bond may cross the cell's edge. An IAO charge is an atom's charge in our DFT code's intrinsic atomic orbitals.", "band_edges_eV": {"HSE06": {"Al₀.₂₅Ga₀.₇₅N": {"valence": 0.0, "conduction": 3.72}, "amorphous SiO₂": {"valence": -0.88, "conduction": 6.59}}, "HISS": {"Al₀.₂₅Ga₀.₇₅N": {"valence": 0.0, "conduction": 4.6}, "amorphous SiO₂": {"valence": -1.09, "conduction": 7.45}}, "TASK": {"Al₀.₂₅Ga₀.₇₅N": {"valence": 0.0, "conduction": 3.68}, "amorphous SiO₂": {"valence": -0.72, "conduction": 7.78}}, "r²SCAN": {"Al₀.₂₅Ga₀.₇₅N": {"valence": 0.0, "conduction": 2.9}, "amorphous SiO₂": {"valence": -0.59, "conduction": 5.77}}, "G₀W₀ from HSE06, in the bulk crystal, on HSE06's scale, with no like correction to the defect's levels": {"known_error": "G₀W₀'s edges aren't shown to be better than the hybrids'. It has no vertex terms or vibrations, its gap of Si is 1.41 eV, or 26% over the 1.12 measured at room temperature, and a start from r²SCAN made seven crystals' gaps 6 to 15% narrower.", "Al₀.₂₅Ga₀.₇₅N": {"valence": -0.83, "conduction": 3.65}}}, "reaction_energy_at_mid-gap_eV": {"exchanging atoms with trigonal Se and N₂ molecules": {"HSE06": 0.08, "HISS": 0.13, "r²SCAN": 0.3}}, "effect on the gap of Al₀.₂₅Ga₀.₇₅N": {"bare, it has a deep level in the gap, with a charge that has rebonded; with the passivant, it has a deep level in the gap, with a charge that has rebonded": ["HSE06", "HISS", "TASK"], "bare, it has a deep level in the gap; with the passivant, it has a deep level in the gap, with a charge that has rebonded": ["r²SCAN"]}, "lowest_held_charges_as_the_Fermi_level_rises_through_that_gap": {"bare": {"HSE06": ["+1", "0", "−1"], "HISS": ["+1", "0", "−1"], "TASK": ["+1", "0", "−1"], "r²SCAN": ["0", "−1"]}, "passivated": {"HSE06": ["+2", "0"], "HISS": ["+2", "0"], "TASK": ["+2", "0"], "r²SCAN": ["+2", "0"]}}, "charge_transition_levels_eV": {"bare": {"+1/0": {"HSE06": 1.69, "HISS": 1.91, "TASK": 0.99, "r²SCAN": -0.63}, "0/−1": {"HSE06": 1.99, "HISS": 2.4, "TASK": 1.55, "r²SCAN": 1.49}}, "passivated": {"+2/+1, which are never the lowest together in HSE06": {"HSE06": 1.5, "HISS": 1.9, "TASK": 0.93, "r²SCAN": 0.82}, "+2/0": {"HSE06": 1.32, "HISS": 1.65, "TASK": 0.65, "r²SCAN": 0.73}, "+1/0, which are never the lowest together in HSE06": {"HSE06": 1.14, "HISS": 1.4, "TASK": 0.36, "r²SCAN": 0.63}}}, "agreement_of_the_functionals": {"all_give_the_reaction_with_the_elements_one_sign": true}, "bare_at_mid-gap_in_HSE06": [{"charge": "0", "net_spin_moment_mu_B": 1, "atoms": [{"atom": "N4", "bonds_angstrom": {"Ga17": 1.903, "Ga20": 1.904, "Ga18": 1.909}, "bond_angles_degrees": [115.4, 117.6, 120.8], "iao_charge": -0.58, "iao_charge_in_the_clean_stack": -0.83}], "largest_move_of_a_host_atom_angstrom": {"within 5 Å": 0.17, "beyond": 0.1}, "hirshfeld_spins": {"N4": 0.74}, "hyperfine_couplings_MHz": [{"atom": "N4", "isotope": "N-14", "isotropic": 36.3, "principal_values": [-3.8, -3.7, 116.5]}, {"atom": "Ga18", "isotope": "Ga-69", "isotropic": -106.7, "principal_values": [-108.6, -107.6, -103.7]}, {"atom": "Ga20", "isotope": "Ga-69", "isotropic": -99.8, "principal_values": [-102.0, -100.5, -96.9]}, {"atom": "N33", "isotope": "N-14", "isotropic": 5.5, "principal_values": [3.1, 3.2, 10.1]}], "localised_orbitals": [{"eV": 2.59, "spin": "down", "filling": 0.0, "share_on_the_near_atoms": 0.93, "largest_shares": {"N4": 0.68}}], "included_correction_for_periodic_images_eV": 0.0}], "passivated_in_HSE06": [{"charge": "+2", "net_spin_moment_mu_B": 0, "atoms": [{"atom": "Se267", "bonds_angstrom": {"O171": 1.758, "Ga17": 2.375, "Ga20": 2.389, "Ga18": 2.504}, "bond_angles_degrees": [96.3, 97.8, 100.1, 103.0, 106.6, 144.3], "iao_charge": 0.56}, {"atom": "Ga169", "bonds_angstrom": {"O172": 1.773, "O170": 1.784, "N8": 1.934, "O251": 1.955}, "bond_angles_degrees": [85.6, 100.4, 101.9, 105.4, 105.4, 146.4], "iao_charge": 1.16, "iao_charge_in_the_clean_stack": 1.15}, {"atom": "O171", "bonds_angstrom": {"Si186": 1.699, "Se267": 1.758}, "bond_angles_degrees": [117.2], "iao_charge": -0.73, "iao_charge_in_the_clean_stack": -0.89}], "new_bonds_angstrom": {"Ga17–Se267": 2.37, "Ga18–Se267": 2.5, "Ga20–Se267": 2.39, "Ga169–O251": 1.96, "O171–Se267": 1.76}, "broken_bonds_angstrom": {"Ga169–O171": 3.03}, "largest_move_of_a_host_atom_angstrom": {"within 5 Å": 0.73, "beyond": 0.42}, "localised_orbitals": [{"eV": 2.45, "spin": "both", "filling": 0.0, "share_on_the_near_atoms": 0.8, "largest_shares": {"Se267": 0.33, "O171": 0.2, "Ga18": 0.13, "N33": 0.06}}], "included_correction_for_periodic_images_eV": 0.51}, {"charge": "+1", "net_spin_moment_mu_B": 1, "atoms": [{"atom": "Se267", "bonds_angstrom": {"O171": 2.165, "Ga17": 2.338, "Ga20": 2.342, "Ga18": 2.359}, "bond_angles_degrees": [91.6, 96.9, 97.0, 100.9, 105.5, 151.0], "iao_charge": 0.2}, {"atom": "O171", "bonds_angstrom": {"Si186": 1.647, "Se267": 2.165}, "bond_angles_degrees": [103.4], "iao_charge": -0.74, "iao_charge_in_the_clean_stack": -0.89}, {"atom": "Ga169", "bonds_angstrom": {"O170": 1.777, "O172": 1.78, "N8": 1.941, "O251": 2.004}, "bond_angles_degrees": [83.9, 97.5, 98.9, 104.2, 107.7, 147.2], "iao_charge": 1.16, "iao_charge_in_the_clean_stack": 1.15}], "new_bonds_angstrom": {"Ga17–Se267": 2.34, "Ga18–Se267": 2.36, "Ga20–Se267": 2.34, "Ga169–O251": 2.0, "O171–Se267": 2.17}, "broken_bonds_angstrom": {"Ga169–O171": 2.9}, "largest_move_of_a_host_atom_angstrom": {"within 5 Å": 0.64, "beyond": 0.34}, "hirshfeld_spins": {"O171": 0.46, "Se267": 0.26, "Ga18": 0.08}, "hyperfine_couplings_MHz": [{"atom": "Se267", "isotope": "Se-77", "isotropic": 1348.0, "principal_values": [1234.5, 1247.7, 1561.7]}, {"atom": "Ga18", "isotope": "Ga-69", "isotropic": 207.3, "principal_values": [176.1, 176.7, 269.2]}, {"atom": "O171", "isotope": "O-17", "isotropic": -91.9, "principal_values": [-257.5, -9.8, -8.4]}, {"atom": "Si186", "isotope": "Si-29", "isotropic": 25.6, "principal_values": [24.0, 25.8, 27.1]}], "localised_orbitals": [{"eV": 0.32, "spin": "up", "filling": 1.0, "share_on_the_near_atoms": 0.8, "largest_shares": {"Se267": 0.34, "O171": 0.24, "Ga18": 0.09, "N33": 0.05}}, {"eV": 2.57, "spin": "down", "filling": 0.0, "share_on_the_near_atoms": 0.84, "largest_shares": {"O171": 0.4, "Se267": 0.24, "Ga18": 0.1}}], "included_correction_for_periodic_images_eV": 0.12}, {"charge": "0", "net_spin_moment_mu_B": 0, "atoms": [{"atom": "Se267", "bonds_angstrom": {"Ga18": 2.279, "Ga17": 2.296, "Ga20": 2.306}, "bond_angles_degrees": [97.5, 100.7, 105.1], "iao_charge": -0.01}], "new_bonds_angstrom": {"Ga17–Se267": 2.3, "Ga18–Se267": 2.28, "Ga20–Se267": 2.31}, "largest_move_of_a_host_atom_angstrom": {"within 5 Å": 0.39, "beyond": 0.09}, "localised_orbitals": [{"eV": 0.4, "spin": "both", "filling": 1.0, "share_on_the_near_atoms": 0.8, "largest_shares": {"Se267": 0.38, "O171": 0.22}}], "included_correction_for_periodic_images_eV": 0.0, "near_atoms_angstrom": {"Se267": [0.0, 0.0, 0.0], "Ga18": [-1.44, 1.4, 1.08], "Ga17": [-0.35, -2.07, 0.94], "Ga20": [1.97, 0.49, 1.09], "O213": [-0.78, -1.75, -1.87], "O171": [1.57, -0.17, -2.27], "O170": [0.43, 2.15, -2.12], "Ga169": [2.07, 1.56, -1.7], "Si186": [0.35, -1.03, -2.92], "N8": [2.2, 2.2, 0.3], "H175": [-3.04, 0.69, -0.57], "N5": [-0.81, 3.06, 0.32], "N2": [-3.12, 0.69, 0.45], "N1": [-2.2, -2.35, 0.4], "H173": [3.16, -0.86, -0.58], "N7": [3.2, -0.84, 0.44], "N12": [1.01, -3.2, 0.16]}}], "charges_tried_and_not_held_with_the_passivant": {"r²SCAN": {"+4": "a hole lay in the stack's own filled states, wholly or in part", "+3": "an electron lay in the stack's own empty states, wholly or in part"}}, "run_times": ["r²SCAN relaxation in our DFT code, 8 runs (265 to 266 atoms): 43 to 331 s each on 16 vCPUs (AMD EPYC, Intel Xeon).", "search of the defect's forms with the learned potential PET-MAD, 3 runs (265 atoms): 125 to 220 s each on 16 vCPUs (AMD EPYC, Intel Xeon).", "r²SCAN single point with a search for lower states in our DFT code, 6 runs (265 to 266 atoms): 146 to 1,062 s each on 16 vCPUs (AMD EPYC, Intel Xeon).", "r²SCAN rough single points on the proposed forms in our DFT code, 3 runs (265 atoms): 78 to 461 s each on 16 vCPUs (AMD EPYC, Intel Xeon).", "HSE06 relaxation in our DFT code, 5 runs (265 to 266 atoms): 20 to 37 s each on one H100.", "HSE06 single point with a search for lower states in our DFT code, 4 runs (265 to 266 atoms): 33 to 41 s each on one H200.", "HSE06 relaxation in our DFT code, 2 runs (265 atoms): 796 to 1,455 s each on 16 vCPUs (Intel Xeon).", "HSE06 relaxation in our DFT code (265 atoms): 589 s on 32 vCPUs (Intel Xeon).", "HISS single point with a search for lower states in our DFT code, 3 runs (265 atoms): 50 to 51 s each on one H200.", "HISS single point with a search for lower states in our DFT code, 4 runs (265 to 266 atoms): 56 to 89 s each on one H100.", "TASK single point with a search for lower states in our DFT code, 4 runs (265 to 266 atoms): 122 to 303 s each on 16 vCPUs (AMD EPYC, Intel Xeon).", "r²SCAN relaxation in our DFT code, 25 runs (265 to 266 atoms): 12 to 54 s each on one H100.", "r²SCAN single point with a search for lower states in our DFT code, 4 runs (265 atoms): 14 to 21 s each on one H100.", "HSE06 single point with a search for lower states in our DFT code, 3 runs (265 atoms): 41 to 46 s each on one H100.", "TASK single point with a search for lower states in our DFT code, 3 runs (265 atoms): 14 to 17 s each on one H100.", "relaxations with a learned potential, and not DFT, 6 runs (265 atoms): 7 to 16 s each on one shared H100."]}